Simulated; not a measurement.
{"formula": "PbO2", "space_group": "P4_2/mnm", "property": "relaxed structure and ground state", "method": {"name": "PBE", "program": "dft", "in_general": "The crystal is relaxed with density functional theory in a plane-wave PAW code, using PBE, a GGA functional, with spin. DFT starts from a learned potential's guess (PET-MAD or PET-OMat) where that lies near the starting structure, and from the starting structure too where the guess goes far. A few collinear magnetic orders are tried wherever a moment survives, and the relaxation keeps the starting symmetry unless such an order lowers it. All this is at 0 K, for perfectly ordered crystals, without zero-point energy, spin–orbit coupling, a Hubbard U or long-range dispersion forces."}, "structure": {"cell": {"a": 5.082, "c": 3.44}, "sites": [["Pb", "2a", 0, 0, 0], ["O", "4f", 0.3081, 0.3081, 0]], "relaxed_in": "PBE", "starting_structure": "a measured one from the Crystallography Open Database", "before_relaxation": {"space_group": "P4_2/mnm", "cell": {"a": 4.958, "c": 3.388}, "sites": [["Pb", "2a", 0, 0, 0], ["O", "4f", 0.3072, 0.3072, 0]]}}, "values": {"volume_Å3_per_atom": 14.81, "density_g_per_cm3": 8.94, "formation_energy_eV_per_atom": -0.792, "band_gap_eV": 0.0, "magnetic_order": "none"}, "measured": ["Measured at an unlisted temperature: a = 4.958 Å and c = 3.388 Å (Bolzan et al., Acta Crystallographica B, 1997; COD 9014175). The relaxed volume is 6.7% larger. In the measured cell, the relaxed fractional coordinates put every atom within 0.01 Å of its measured place."], "notes_on_the_results": {"notes": ["Relaxed PbO₂: space group P4_2/mnm, 6 atoms in the primitive cell, 14.81 Å³ per atom, 8.94 g/cm³", "Neighbours: Pb has 6 O (4 at 2.20 and 2 at 2.21 Å) [PbO₆ octahedron, angles 77 to 103°]. O has 3 Pb (2 at 2.20 and 1 at 2.21 Å). The shortest Pb–Pb distance is 3.44 Å.", "Formation energy: −0.792 eV per atom, from fcc Pb (space group Fm-3m) and O₂ molecules.", "Magnetism: no moments survive from a start with parallel spins.", "Band gap (PBE): none, or under 0.05 eV, as the valence and conduction bands touch or nearly do. The density of states at the Fermi level, averaged over about 0.1 eV, is 0.09 per eV per atom."]}, "run_times": {"this_calculation": ["PBE single point, 5 runs (6 atoms): from 4 s (175 k-points, light settings) to 7 s (980 k-points) on 4 vCPUs (Intel Xeon), summing to 27 s.", "PBE relaxation (6 atoms, 192 k-points, 7 steps): 9 s on 4 vCPUs (Intel Xeon).", "PBE single point with band energies, 4 runs (6 atoms, 504 k-points): from 6 s (bands at 23 k-points) to 17 s (bands at 721 k-points) on 4 vCPUs (Intel Xeon), summing to 37 s.", "Together these used 4.9 vCPU-minutes."]}}